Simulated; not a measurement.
{"subject": "Diffusion of one Y adatom on bare NiAl(110)", "series": ["Adatoms on bare NiAl(110), in which the adatom changes", "Y adatoms on bare faces of compounds and semiconductors, in which the substrate changes"], "substrate": "The cell has Al₃₂Ni₃₂ and one adatom, in 11.43 × 9.90 Å at 125°, and is 21.6 Å high. The slab was cut from the bulk crystal, with 4 atomic layers. The lowest 2 are held at the bulk's places. Its lattice constants are r²SCAN+rVV10's. The clean slab was relaxed in each semilocal method, also from one random shake, which found nothing lower by over 0.02 eV.", "method": {"r²SCAN+rVV10": "Plane-wave PAW in the DFT code, with a cutoff of 510 eV (the middle of a smooth one), 3 × 3 k-points centred on Γ, Gaussian smearing of 0.15 eV extrapolated to zero, and a dipole correction. Sites and saddles were run without spin, unless a test of each found a lower magnetic state. Each site and saddle is converged to 0.03 eV/Å on DFT's own forces, and each saddle's DFT curvature along its path is negative or nearly zero, unless a doubt says otherwise. Forces had an SCF tolerance of 1e-6 eV an atom, which is looser than the default. Each energy had the default, and the program's search for lower electronic states.", "rev-vdW-DF2": "Converged in the same way in the same cell, with a cutoff of 420 eV. Its points began at r²SCAN+rVV10's, and it had no search of its own for other sites or paths.", "RPBE": "Converged in the same way in the same cell, with a cutoff of 420 eV. Its points began at r²SCAN+rVV10's, and it had no search of its own for other sites or paths.", "search": "The learned potential PET-OMat-S v1.0.0 and then PET-MAD-S v1.6.0, corrected to this case's 12 r²SCAN+rVV10 points, proposed the structures. From 5 unlike places it found 1 site and traced 2 paths between sites. Exchange with the surface's atoms isn't covered. Every energy here is DFT's, but which sites a saddle joins, and the stability of each point in other directions, rest on that corrected potential.", "left_out": "The energies have no zero-point or thermal part, and no spin–orbit coupling. The cell is neutral, and the surface has no defects but those named."}, "known_errors": ["Against 87 measured barriers on flat faces, mostly of metals, r²SCAN+rVV10's median error is 26% (0.08 eV), more often too high than too low, which misses our mark of 20%. Between cases that share an adatom or a substrate and differ by over 0.1 eV, it has the right order in 169 of 186 pairs, with a mean error of 47% of the mean difference. The measurements have errors too, and those of different laboratories sometimes differ severalfold. Only 9 of them aren't on metals (Ge(001), Si(001), TiO2(110), graphene), and there the median error is 31% (0.09 eV), or 26% in PBEsol.", "Against 26 measured adsorption energies of metal atoms, nearly all on metals, r²SCAN+rVV10's median error is 26% (0.53 eV; always guessing the measured median gives 15%), and it binds too strongly in 21. That misses our mark of 10%.", "A harder search from other starts, begun on another potential, was made for 19 random cases of this sort (4 slower ones, on the less symmetric faces above all, had not ended, and may do worse). It changed 1 of 18 barriers by over 0.03 eV (+0.12 eV), and 3 more had a value in only one of the searches. Rearranged structures are only met by chance, and it met one over 0.1 eV below the usual search's lowest in 4 of those cases. In one its lowest site was 0.1 eV (3%) lower.", "Thicker or wider slabs of this sort weren't tried with an adatom."], "meanings": "An adsorption energy is from the clean slab and the free atom, and is negative where the atom binds. A barrier for hopping is the highest saddle on the lowest route that was found from the adatom's lowest site to a copy of it, less that site's energy. A structure counts as rearranged, and not as a site, if an atom of the slab has left its place, or if the adatom lies over 2 Å below where it would touch the slab from above (by covalent radii).", "energies_eV": {"barrier for hopping, in the easiest direction": {"r²SCAN+rVV10": 0.298, "rev-vdW-DF2": 0.312, "RPBE": 0.292}, "barrier for hopping, in any other direction": {"r²SCAN+rVV10": 0.733, "rev-vdW-DF2": 0.657, "RPBE": 0.576}, "adsorption energy": {"r²SCAN+rVV10": -4.647, "rev-vdW-DF2": -4.425, "RPBE": -3.894}}, "agreement_between_methods": ["The barrier for hopping spans 0.020 eV among these 3 methods, or 7% of their mean size.", "The adsorption energy spans 0.753 eV among these 3 methods, or 17% of their mean size.", "They agree on the sign of each energy that more than one of them gives."], "rates_per_second": {"about": "At 25, 100, 250 and 400 °C, for crossing one copy of that saddle from the site that its barrier counts from, by transition-state theory with no tunnelling or recrossing. Every method takes r²SCAN+rVV10's prefactors, which treat the adatom alone, on a held slab, as a quantum harmonic oscillator. The prefactors haven't been checked against measurements, and an error of 0.1 eV in a barrier changes a rate 49-fold at 25 °C and 5.6-fold at 400 °C.", "hopping, in the easiest direction": {"prefactor": "2.8e12, 2.8e12, 2.8e12, 2.8e12 (from vibrations of 1.9, 2.4 and 5.6 THz at the site, and 1.6 and 5.7 THz across the saddle)", "r²SCAN+rVV10": "2.6e7, 2.6e8, 3.8e9, 1.6e10", "rev-vdW-DF2": "1.5e7, 1.7e8, 2.8e9, 1.3e10", "RPBE": "3.3e7, 3.2e8, 4.3e9, 1.8e10", "fastest_over_slowest": "2.2, 1.9, 1.6, 1.4"}, "hopping, in any other direction": {"prefactor": "1.8e12, 1.8e12, 1.8e12, 1.8e12 (from vibrations of 1.9, 2.4 and 5.6 THz at the site, and 2.7 and 5.4 THz across the saddle)", "r²SCAN+rVV10": "7.3e-1, 2.3e2, 1.6e5, 5.8e6", "rev-vdW-DF2": "1.4e1, 2.4e3, 8.4e5, 2.2e7", "RPBE": "3.3e2, 3.0e4, 5.0e6, 8.7e7", "fastest_over_slowest": "4.5e2, 1.3e2, 33, 15"}}, "routes_in_r²SCAN+rVV10": {"barrier for hopping, in the easiest direction": "The route runs along [001]. On the corrected potential the route has 1 move, of 2.9 Å, and advances by (-2.9, 0.0) Å.", "barrier for hopping, in any other direction": "The route runs across [001]. On the corrected potential the route has 1 move, of 4.0 Å, and advances by (0.0, 4.0) Å."}, "sites_and_saddles_in_r²SCAN+rVV10": {"lowest site": {"nearest_neighbours_A": "2 Ni at 2.54, 2 Al at 2.99", "height_over_the_clean_slab's_outermost_atom_A": 2.02, "most_displaced_atom_of_the_slab": "Al, by 0.14 Å", "adatom's_Bader_charge_e": 1.37, "adatom's_Hirshfeld_moment_muB": 0.0, "change_in_the_work_function_eV": -1.85, "atoms_around_the_adatom_A": "Y 0.00 0.00 0.00; Ni -1.40 0.00 -2.12; Ni 1.40 0.00 -2.12; Al 0.00 -2.13 -2.10; Al 0.00 2.13 -2.10; Al 2.83 -2.02 -2.01; Al 2.83 2.02 -2.01; Al -2.83 -2.02 -2.01; Al -2.83 2.02 -2.01; Al 0.00 0.00 -4.11"}, "saddle of the hop in the easiest direction": {"energy_over_the_lowest_site_eV": 0.298, "nearest_neighbours_A": "1 Ni at 2.32", "height_over_the_clean_slab's_outermost_atom_A": 1.99, "most_displaced_atom_of_the_slab": "Ni, by 0.17 Å", "adatom's_Bader_charge_e": 1.41, "adatom's_Hirshfeld_moment_muB": 0.0, "change_in_the_work_function_eV": -1.71, "adatom's_rough_share_of_the_motion_along_the_path": 0.86, "atoms_around_the_adatom_A": "Y 0.00 0.00 0.00; Ni 0.01 -0.01 -2.32; Al -1.41 2.08 -2.01; Al -1.41 -2.09 -2.01; Al 1.43 2.08 -2.01; Al 1.43 -2.09 -2.01; Ni -2.72 -0.01 -2.07; Ni 2.74 -0.01 -2.07"}, "saddle of the hop in another direction": {"energy_over_the_lowest_site_eV": 0.733, "nearest_neighbours_A": "2 Al at 2.78, 2 Ni at 2.82", "height_over_the_clean_slab's_outermost_atom_A": 2.07, "most_displaced_atom_of_the_slab": "Al, by 0.27 Å", "adatom's_Bader_charge_e": 1.32, "adatom's_Hirshfeld_moment_muB": 0.0, "change_in_the_work_function_eV": -1.81, "adatom's_rough_share_of_the_motion_along_the_path": 0.95, "atoms_around_the_adatom_A": "Y 0.00 0.00 0.00; Al 1.59 0.00 -2.29; Al -1.59 0.00 -2.29; Ni 0.00 -1.89 -2.09; Ni 0.00 1.90 -2.09; Ni 2.90 -2.05 -2.22; Ni -2.90 -2.05 -2.22; Ni 2.90 2.05 -2.23; Ni -2.90 2.05 -2.23; Ni 0.00 0.00 -4.21"}}, "clean_surface": {"work_function_eV": {"r²SCAN+rVV10": 4.87, "rev-vdW-DF2": 4.87, "RPBE": 4.61}, "top_layer's_d_band_centre_from_the_Fermi_level_eV": {"r²SCAN+rVV10": {"Ni": -1.64}}}, "free_atom": {"moment_muB": {"r²SCAN+rVV10": 1.0, "rev-vdW-DF2": 1.0, "RPBE": 1.0}}, "run_times": ["r²SCAN+rVV10 relaxation of a clean slab (64 atoms): 407 s on 16 vCPUs (AMD EPYC).", "search for sites and paths on the learned potential PET-OMat-S v1.0.0 (65 atoms): 47 s on 8 vCPUs (Intel Xeon).", "r²SCAN+rVV10 single points that steer the search in the DFT code, 3 runs (65 atoms): 12 to 21 s each on one H100.", "search for sites and paths on the learned potential PET-MAD-S v1.6.0, corrected to the DFT points so far, 2 runs (65 atoms): 183 to 210 s each on 8 vCPUs (AMD EPYC, Intel Xeon).", "r²SCAN+rVV10 points that settle a minimum, and its search for lower states, in the DFT code (65 atoms): 33 s on one H100.", "r²SCAN+rVV10 points that settle a saddle, and its search for lower states, in the DFT code, 2 runs (65 atoms): 42 to 44 s each on one H100.", "r²SCAN+rVV10 single point of a clean slab, with the search for lower states, in the DFT code (64 atoms): 502 s on 16 vCPUs (AMD EPYC).", "r²SCAN+rVV10 states of a free atom in the DFT code (1 atoms): 197 s on 8 vCPUs (Intel Xeon).", "r²SCAN+rVV10 single points for the adatom's vibrations in the DFT code, 3 runs (65 atoms): 18 to 24 s each on one H100.", "rev-vdW-DF2 relaxation of a clean slab, 2 runs (64 atoms): 36 to 160 s each on 16 vCPUs (AMD EPYC).", "rev-vdW-DF2 single point of a clean slab, with the search for lower states, in the DFT code (64 atoms): 246 s on 16 vCPUs (Intel Xeon).", "rev-vdW-DF2 states of a free atom in the DFT code (1 atoms): 65 s on 8 vCPUs (Intel Xeon).", "rev-vdW-DF2 points that settle a minimum, and its search for lower states, in the DFT code (65 atoms): 23 s on one H100.", "rev-vdW-DF2 points that settle a saddle, and its search for lower states, in the DFT code, 2 runs (65 atoms): 42 to 88 s each on one H100.", "RPBE relaxation of a clean slab, 2 runs (64 atoms): 27 to 177 s each on 16 vCPUs (AMD EPYC).", "RPBE single point of a clean slab, with the search for lower states, in the DFT code (64 atoms): 148 s on 16 vCPUs (AMD EPYC).", "RPBE states of a free atom in the DFT code (1 atoms): 20 s on 8 vCPUs (AMD EPYC).", "RPBE points that settle a minimum, and its search for lower states, in the DFT code (65 atoms): 25 s on one H100.", "RPBE points that settle a saddle, and its search for lower states, in the DFT code, 2 runs (65 atoms): 30 to 35 s each on one H100."]}